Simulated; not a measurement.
{"formula": "BaSr2Mn2Si4O14", "space_group": "C2", "property": "band gap", "method": {"name": "HSE06, without phonons or spin–orbit coupling", "program": "dft", "known_error": "In our tests on 44 magnetic insulators of 3d metals, HSE06 missed the measured gap, mostly an edge of absorption, by 0.7 eV on average, and was usually too wide."}, "notes": ["The least direct gap is taken within one spin.", "HSE06's band edges were sought on its k-mesh, at points where the ground state's bands lie at or near their edges, and where its own levels pointed to a narrower gap. So a place that symmetry doesn't fix is usually taken from those bands, and is only rough.", "Excitations within a partly filled d shell can absorb light far below this gap.", "Coordinates of k are in the reciprocal axes of the conventional cell.", "The remaining notes are on the crystal's structure and ground state.", "r²SCAN+U can choose the wrong magnetic order, or give one to a crystal that really has none."], "caution": "The crystal's structure or ground state is in some doubt; see the notes after the results.", "structure": {"cell": {"a": 14.664, "b": 7.789, "c": 5.165, "beta": 93.34}, "sites": [["Ba", "2a", 0, 0.0032, 0], ["Sr", "4c", 0.2039, 0.3246, 0.9814], ["Mn", "2a", 0, 0.53, 0], ["Mn", "2b", 0, 0.3365, 0.5], ["Si", "4c", 0.1309, 0.6532, 0.462], ["Si", "4c", 0.1742, 0.0303, 0.5142], ["O", "4c", 0.0599, 0.3533, 0.193], ["O", "4c", 0.0621, 0.7055, 0.221], ["O", "4c", 0.0966, 0.146, 0.6347], ["O", "4c", 0.099, 0.5141, 0.6688], ["O", "4c", 0.1623, 0.8306, 0.6237], ["O", "4c", 0.184, 0.0348, 0.2089], ["O", "4c", 0.2272, 0.5887, 0.33]], "relaxed_in": "r²SCAN+U (U = 1.7 eV on Mn)", "starting_structure": "a measured one from the Crystallography Open Database"}, "values": {"band_gap_eV": 3.56, "gap_type": "indirect", "valence_top_at": "near k = (0.8, 0.33, −0.3)", "conduction_bottom_at": "zone-boundary point k = (0, 0, 0.5)", "least_direct_gap_eV": 3.6, "least_direct_gap_at": "zone-boundary point k = (0, 0, 0.5)", "sizes_of_the_largest_moments_within_atomic_spheres_μB": {"Mn": 3.32}}, "ground_state": {"method": "r²SCAN+U", "program": "dft", "energy_above_hull_meV_per_atom": 0, "band_gap_eV": 2.08, "magnetic_order": "ferromagnetic", "kind_of_order_is_decided_in_this_method": false}, "notes_on_the_results": {"notes": ["Both edges belong to the majority spin.", "The remaining notes are on the crystal's structure and ground state.", "The magnetic order is undecided, since the lowest states are too close to rank with confidence."]}, "run_times": {"this_property": ["HSE06 single point with band energies (23 atoms, 30 k-points, bands at 3 k-points, spin-polarised): 4.7 min on 16 vCPUs (AMD EPYC)."]}}